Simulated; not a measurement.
{"series": "Exchange of hydroxide, oxide or water for H₃PO₄, to give W(VI) with 1 × phosphate, at a net charge of q", "what_changes": "the net charge q, by protons", "about": "These values are gathered from the members' own records, and the series may have further members that aren't given here. A pair of members is compared in the methods that have both. The methods disagree on it if two put it in opposite orders, each by more than any stated margin, and it's otherwise too close to tell if one is within that margin. Signs are counted likewise. A percentage is null where the mean size is within the margin. Agreement between methods doesn't show that they're right.", "quantities": [{"quantity": "log₁₀ K of exchange, with 12 outer waters", "methods_and_checks": ["Single points in def2-TZVPD and SMD water, with any CCSD(T) in a local approximation (DLPNO) and near its basis limit, on B3LYP-D4's structures and vibrations of the lowest forms that a learned potential proposed, at 25 °C. Any CCSD(T) has ωB97M-V's outer waters. All methods share their arrangements, which scatter by about 6 kJ/mol a solute, so small differences between members may be chance. We found too few measured constants of this sort to check it. As a rough guide, this is the check of our binding constants. Against 553 binding constants that were measured, or follow from measured constants, ωB97M-V's values with 12 outer waters were 2.5 powers of ten off on average (50% of their mean size), with a mean error of +1.8.", "The local approximation can err more for a metal's oxo ions than for other species. On seven such reactions it was within 0.04 eV of canonical CCSD(T) for four, and off by 1.0, 2.2 and 2.3 powers of ten for the rest, the last being for HMnO₄'s pKa with no outer waters, which it puts at −2.0 against the canonical −4.3 (about 50% off)."], "members": [{"member": "q = 0", "note": "[WO₂(OH)₂(H₂O)₂] + H₃PO₄ ⇌ [WO₂(H₂PO₄)(OH)(H₂O)₂] + H₂O.", "ωB97M-V": 1.1, "PBE0-D3(BJ)": 0.8, "r²SCAN-D4": -0.4, "CCSD(T)": 2.1}, {"member": "q = −1", "note": "[WO₃(OH)]⁻ + H₃PO₄ + H₂O ⇌ [WO₂(HPO₄)(OH)(H₂O)₂]⁻.", "ωB97M-V": 6.6, "PBE0-D3(BJ)": 2.6, "r²SCAN-D4": 4.7, "CCSD(T)": 5.5}, {"member": "q = −2", "note": "[WO₄]²⁻ + H₃PO₄ + H₂O ⇌ [WO₂(HPO₄)(OH)₂(H₂O)]²⁻.", "ωB97M-V": 6.8, "PBE0-D3(BJ)": 1.6, "r²SCAN-D4": 3.7, "CCSD(T)": 5.0}], "agreement": {"margin": 0.5, "all methods": {"on_each_member's_sign": {"agree": 2, "disagree": 0, "too_close_to_tell": 1}, "on_each_pair's_order": {"agree": 2, "disagree": 0, "too_close_to_tell": 1}}, "PBE0-D3(BJ) against ωB97M-V": {"on_each_member's_sign": {"agree": 3, "disagree": 0}, "on_each_pair's_order": {"agree": 2, "disagree": 0, "too_close_to_tell": 1}, "mean_difference": -3.17, "mean_absolute_difference_as_percent_of_the_mean_size": 65.5, "mean_absolute_difference_in_changes_between_members_as_percent_of_their_mean_size": 86.0}, "r²SCAN-D4 against ωB97M-V": {"on_each_member's_sign": {"agree": 2, "disagree": 0, "too_close_to_tell": 1}, "on_each_pair's_order": {"agree": 2, "disagree": 0, "too_close_to_tell": 1}, "mean_difference": -2.17, "mean_absolute_difference_as_percent_of_the_mean_size": 44.8, "mean_absolute_difference_in_changes_between_members_as_percent_of_their_mean_size": 28.1}, "CCSD(T) against ωB97M-V": {"on_each_member's_sign": {"agree": 3, "disagree": 0}, "on_each_pair's_order": {"agree": 2, "disagree": 0, "too_close_to_tell": 1}, "mean_difference": -0.633, "mean_absolute_difference_as_percent_of_the_mean_size": 26.9, "mean_absolute_difference_in_changes_between_members_as_percent_of_their_mean_size": 49.1}}}, {"quantity": "log₁₀ K of exchange, with no outer waters", "methods_and_checks": ["Single points in def2-TZVPD and SMD water, with any CCSD(T) in a local approximation (DLPNO) and near its basis limit, on B3LYP-D4's structures and vibrations of the lowest forms that a learned potential proposed, at 25 °C. Each species' form was chosen by ωB97M-V, allowing for outer waters, and so needn't be its lowest without them, or in another method. We found too few measured constants of this sort to check it. As a rough guide, this is the check of our binding constants. Against 553 binding constants that were measured, or follow from measured constants, ωB97M-V's values with no outer waters were 9.3 powers of ten off on average (185% of their mean size), with a mean error of +9.3.", "The local approximation can err more for a metal's oxo ions than for other species. On seven such reactions it was within 0.04 eV of canonical CCSD(T) for four, and off by 1.0, 2.2 and 2.3 powers of ten for the rest, the last being for HMnO₄'s pKa with no outer waters, which it puts at −2.0 against the canonical −4.3 (about 50% off)."], "members": [{"member": "q = 0", "note": "[WO₂(OH)₂(H₂O)₂] + H₃PO₄ ⇌ [WO₂(H₂PO₄)(OH)(H₂O)₂] + H₂O.", "ωB97M-V": 2.8, "PBE0-D3(BJ)": 2.9, "r²SCAN-D4": 2.2, "LC-ωPBE-D3(BJ)": 3.4, "CCSD(T)": 3.7}, {"member": "q = −1", "note": "[WO₃(OH)]⁻ + H₃PO₄ + H₂O ⇌ [WO₂(HPO₄)(OH)(H₂O)₂]⁻.", "ωB97M-V": 4.0, "PBE0-D3(BJ)": 3.2, "r²SCAN-D4": 5.2, "LC-ωPBE-D3(BJ)": 4.2, "CCSD(T)": 2.9}, {"member": "q = −2", "note": "[WO₄]²⁻ + H₃PO₄ + H₂O ⇌ [WO₂(HPO₄)(OH)₂(H₂O)]²⁻.", "ωB97M-V": 9.4, "PBE0-D3(BJ)": 8.1, "r²SCAN-D4": 10.0, "LC-ωPBE-D3(BJ)": 9.6, "CCSD(T)": 7.6}], "agreement": {"margin": 0.5, "all methods": {"on_each_member's_sign": {"agree": 3, "disagree": 0}, "on_each_pair's_order": {"agree": 2, "disagree": 1}}, "PBE0-D3(BJ) against ωB97M-V": {"on_each_member's_sign": {"agree": 3, "disagree": 0}, "on_each_pair's_order": {"agree": 2, "disagree": 0, "too_close_to_tell": 1}, "mean_difference": -0.667, "mean_absolute_difference_as_percent_of_the_mean_size": 13.6, "mean_absolute_difference_in_changes_between_members_as_percent_of_their_mean_size": 21.2}, "r²SCAN-D4 against ωB97M-V": {"on_each_member's_sign": {"agree": 3, "disagree": 0}, "on_each_pair's_order": {"agree": 3, "disagree": 0}, "mean_difference": 0.4, "mean_absolute_difference_as_percent_of_the_mean_size": 14.8, "mean_absolute_difference_in_changes_between_members_as_percent_of_their_mean_size": 27.3}, "LC-ωPBE-D3(BJ) against ωB97M-V": {"on_each_member's_sign": {"agree": 3, "disagree": 0}, "on_each_pair's_order": {"agree": 3, "disagree": 0}, "mean_difference": 0.333, "mean_absolute_difference_as_percent_of_the_mean_size": 6.2, "mean_absolute_difference_in_changes_between_members_as_percent_of_their_mean_size": 6.1}, "CCSD(T) against ωB97M-V": {"on_each_member's_sign": {"agree": 3, "disagree": 0}, "on_each_pair's_order": {"agree": 2, "disagree": 1}, "mean_difference": -0.667, "mean_absolute_difference_as_percent_of_the_mean_size": 23.5, "mean_absolute_difference_in_changes_between_members_as_percent_of_their_mean_size": 40.9}}}, {"quantity": "the product's shortest bond from the centre to that ligand, in Å", "methods_and_checks": ["B3LYP-D4 in C-PCM water, with no outer waters. Each species' form was chosen by ωB97M-V, allowing for outer waters, and so needn't be its lowest without them, or in another method."], "members": [{"member": "q = 0", "note": "In [WO₂(H₂PO₄)(OH)(H₂O)₂].", "B3LYP-D4": 2.014}, {"member": "q = −1", "note": "In [WO₂(HPO₄)(OH)(H₂O)₂]⁻.", "B3LYP-D4": 1.971}, {"member": "q = −2", "note": "In [WO₂(HPO₄)(OH)₂(H₂O)]²⁻.", "B3LYP-D4": 2.115}]}]}